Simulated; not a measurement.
{"formula": "Ti2RhIr", "space_group": "Cmmm", "property": "electric field gradients and quadrupole couplings", "method": {"name": "r²SCAN", "program": "dft", "known_error": "These runs use's own PAW data, which differ from the ground state's."}, "notes": ["The gradients are for atoms at rest. Vzz is the tensor's principal value of largest size. A coupling is the size of eQVzz/h, for the isotope's tabulated quadrupole moment Q (Stone, IAEA, INDC(NDS)-0833, 2021).", "Spin–orbit coupling is left out, which can move the gradients at and beside Ir. In our tests it moved some heavy elements' by next to nothing, and Bi's in Bi₂Se₃ by over half."], "caution": "Some of these results are doubtful; see the notes after them.", "values": {"sites": {"Ti": {"Vzz_1e21_V_per_m2": -1.4, "asymmetry": 0.79, "isotope": "49Ti", "quadrupole_coupling_size_MHz": 8.37, "highest_NQR_line_MHz": 1.67}, "Rh": {"Vzz_1e21_V_per_m2": 2.82, "asymmetry": 0.44}, "Ir": {"Vzz_1e21_V_per_m2": 5.76, "asymmetry": 0.35, "Vzz_axis": "along b", "isotope": "191Ir", "quadrupole_coupling_size_MHz": 114, "highest_NQR_line_MHz": 57.9}}}, "structure": {"cell": {"a": 5.875, "b": 6.861, "c": 2.936}, "sites": [["Ti", "4e", 0.25, 0.25, 0], ["Rh", "2c", 0.5, 0, 0.5], ["Ir", "2d", 0, 0, 0.5]], "relaxed_in": "r²SCAN", "starting_structure": "a calculated one from the Alexandria database"}, "ground_state": {"method": "r²SCAN", "program": "dft", "energy_above_hull_meV_per_atom": 25, "magnetic_order": "none"}, "notes_on_the_results": {"notes": ["By Löwdin's projections in the DFT code, Ir's d orbitals hold 7.99 electrons, and dxy + dx²−y² − (dxz + dyz)/2 − dz² is −0.07, with z along the axis of Vzz. These counts move charge from anions to cations, so they compare only between sites with like neighbours, and to about 0.03 electron. A positive imbalance makes Vzz more positive, but uneven p orbitals, which aren't counted, often outweigh it.", "The gradient at Ir is less sure than the known error says.", "At Ti and Rh, a coarser mesh of k-points may change the gradient by up to a quarter, or by 0.04 × 10²¹ V/m² where it is small.", "The remaining notes are on the crystal's structure and ground state.", "The crystal lies 25 meV per atom above another structure of this formula, one built by analogy with a form of Hf₂RhIr, in space group Cmcm."]}, "run_times": {"this_property": ["r²SCAN single point with electric field gradients (4 atoms, 16,758 k-points): 2.4 min on 4 vCPUs (Intel Xeon).", "r²SCAN single point with electric field gradients on a coarser k-mesh as a check (4 atoms, 6,804 k-points): 35 s on 4 vCPUs (Intel Xeon).", "r²SCAN single point (4 atoms, 3,800 k-points): 34 s on 4 vCPUs (Intel Xeon).", "Together these used 14 vCPU-minutes."]}}